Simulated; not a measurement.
{"formula": "CaCr2O7", "space_group": "P2_1", "property": "lattice thermal conductivity", "of": {"temperature_K": 300}, "method": {"name": "the phonons' Boltzmann equation with three-phonon, four-phonon and isotope scattering, and wave-like tunnelling between branches, on forces from r²SCAN", "program": "The DFT code, phono3py 4.13 and FourPhonon 1.3, with our own scripts for the force constants", "known_error": "In our tests near 300 K, some in PBEsol, crystals that were too anharmonic for this method or had imaginary modes came out at 0.3 to 4 times the measured value."}, "notes": ["The crystal is taken as perfectly ordered, and any mixing of its elements on one kind of site, as in a solid solution, would usually lower the conductivity, and greatly if their masses differ widely.", "An element's sites are numbered in the order in which the structure lists them.", "Wavevectors q are in the reciprocal axes of the conventional cell.", "The remaining notes are on the crystal's structure and ground state.", "In a chromate or an alkali metal's vanadate, the gap in r²SCAN can be too wide, as four were by 15 to 23% in our tests."], "caution": "Some of these results are doubtful; see the notes after them.", "structure": {"cell": {"a": 6.745, "b": 7.249, "c": 7.215, "beta": 104.95}, "sites": [["Ca", "2a", 0.1295, 0, 0.0324], ["Cr", "2a", 0.2485, 0.9132, 0.571], ["Cr", "2a", 0.3527, 0.4981, 0.0871], ["O", "2a", 0.1093, 0.9855, 0.7079], ["O", "2a", 0.1745, -0.0011, 0.357], ["O", "2a", 0.198, 0.3215, 0.0368], ["O", "2a", 0.2018, 0.6773, 0.0515], ["O", "2a", 0.2496, 0.6967, 0.5658], ["O", "2a", 0.494, 0.4908, 0.32], ["O", "2a", 0.4921, 0.0022, 0.0467]], "relaxed_in": "r²SCAN", "starting_structure": "a calculated one from the Alexandria database"}, "values": {"conductivity_W_per_m_K": null}, "ground_state": {"method": "r²SCAN", "program": "dft", "energy_above_hull_meV_per_atom": 41, "magnetic_order": "none"}, "notes_on_the_results": {"notes": ["The conductivity isn't settled, since at 300 K the calculated widths of its phonons are on average 37.8% of their frequencies, counting none as over 100%, and we trust this perturbation theory only up to 8%. Without four-phonon scattering, whose calculated rates are unsure once they are so high, the mean width would be 8.5%. The fitted force constants give no imaginary phonon.", "The solution itself came to 1.69 W/(m K), as a mean over directions. That and the figures below may be far off, and count as no values. In our tests, crystals that were too anharmonic mostly came out at 0.4 to 0.9 times their measured conductivities, but CuI at 4 times. The force constants were fitted to the forces in 142 randomly displaced supercells, with Born charges found by perturbation theory with r²SCAN.", "By direction, the solution came to 1.12 W/(m K) along a, 2.43 along b and 1.57 along c, and its principal values are 1.07, 1.57 and 2.43. The lowest lies 4° from the normal to b and c.", "The heat capacity is 1.75 MJ/(m³ K). In displacements as large as classical thermal motion's, the cubic forces are 15% of the harmonic ones. The strongest bonds set that figure, which says little of a loosely held atom. Over all the modes, most of which carry little heat, the phonons' widths are on average 37.8% of their frequencies, and would be 8.5% without four-phonon scattering. Four-phonon collisions make 57% of the scattering of those that carry the heat.", "Half of the heat is carried by phonons below 175 cm⁻¹, and nine tenths below 295, in a spectrum that reaches 1075 and whose widest gap runs from 578 to 824. Half is carried by free paths of over 0.39 nm, in modes that hold 5.4% of the heat capacity. Half is carried by phonons that are faster than 2.3 km/s, and half by those that live longer than 0.18 ps. These medians follow whichever modes still carry the heat, so more scattering can raise them. Those figures are of the mean over directions. In the worst one, half of the heat is carried by modes that hold 2.7% of the heat capacity, and the carriers' velocities have a median component that way of 1.3 km/s, and their lifetimes a median of 0.19 ps. In the best, those are 2.1%, 1.7 km/s and 0.18 ps.", "By frequency, in steps of 50 cm⁻¹ from zero, the shares of the heat are 5, 2, 21, 38, 9, 15, 1, 2 and 2%, with 5% above 450. By branch, counted from the lowest at each wavevector, the first 6 carry 3, 1, 1, 0, 0 and 0%, and the other 54 together 95%.", "These are the 8 modes with the largest shares of the heat on this mesh of 343 wavevectors, each with its number of equivalent wavevectors, its frequency, speed and lifetime, and their joint share: branch 1 at q = (1/7, 0, 0), ×2, 9 cm⁻¹, 2.0 km/s, 2.7 ps, 1.5%; branch 48 at q = (1/7, 1/7, 0), ×4, 851 cm⁻¹, 6.6 km/s, 0.30 ps, 0.6%; branch 17 at q = (2/7, 2/7, −3/7), ×4, 180 cm⁻¹, 3.6 km/s, 0.30 ps, 0.6%; branch 17 at q = (2/7, 3/7, 1/7), ×4, 170 cm⁻¹, 3.9 km/s, 0.24 ps, 0.6%; branch 16 at q = (1/7, 3/7, −2/7), ×4, 151 cm⁻¹, 3.5 km/s, 0.28 ps, 0.5%; branch 17 at q = (2/7, 3/7, 0), ×4, 170 cm⁻¹, 4.0 km/s, 0.21 ps, 0.5%; branch 17 at q = (2/7, 1/7, −3/7), ×4, 178 cm⁻¹, 3.7 km/s, 0.24 ps, 0.5%; branch 16 at q = (2/7, 2/7, −2/7), ×4, 156 cm⁻¹, 3.2 km/s, 0.29 ps, 0.5%. The modes nearest Γ also stand for the longer waves that the mesh misses, so their shares, and those of the lowest frequencies, depend on the mesh. The four-phonon rates are sampled at random, so the lifetime and share of a mode that is scattered mostly that way can be far off.", "It would be 17% higher without four-phonon scattering, the same with one isotope of each element, and the same by relaxation times, which treat every collision as resisting the flow. Tunnelling between modes gives 94% of it, or 1.6 W/(m K), which is left out of the shares of the heat above. In grains of 100 nm, whose walls scatter every phonon, it is 1.69 W/(m K), or 100% as much. That includes 1.6 W/(m K) of tunnelling, which was calculated again with the walls' scattering added to the modes' widths. Of the heat in those grains, tunnelling aside, half is carried below 175 cm⁻¹ and nine tenths below 296, and the lowest three branches carry 4%. With tunnelling, the conductivity within such a grain is 1.12 W/(m K) along a, 2.43 along b and 1.57 along c. Tunnelling isn't calculated again for the mean values without four-phonon scattering and with one isotope of each element, but is held at 1.6 W/(m K).", "By the fitted force constants, the lowest optical mode at Γ is 32 cm⁻¹, with 82% of its kinetic energy on O (35% on O5 and 13% on O1) and 16% on Cr (13% on Cr1); and the lowest mode of the waves that double the cell, at q = (0, 0, 1/2), is 4 cm⁻¹, moving the atoms mostly along b, with 62% of its kinetic energy on O (20% on O2 and 14% on O5) and 31% on Cr (27% on Cr1). Under 40 cm⁻¹ the fit can be off by tens of cm⁻¹, and can hide a weak instability. A mode can be low because its atoms are heavy, so these shares needn't show which atom is held most loosely.", "At 300 K its phonons are strongly damped. Heat then also shifts their frequencies, which is left out, and can change the value by a third or more. The widths and the four-phonon share may be too high, and the conductivity too low, since the crystal has stiff bonds, with phonons up to 1075 cm⁻¹, and where such bonds swing, as in a molecular ion, this method can overstate four-phonon scattering.", "In its harmonic spectrum, by frozen waves, a mode at Γ or on the zone's boundary is too soft, beside the calculation's noise, to be sure of its frequency or that it's real."]}, "run_times": {"this_property": ["Drawing of randomly displaced supercells: 4 s on 4 vCPUs (AMD EPYC).", "r²SCAN single point, 112 runs: from 6 s (60 atoms, 6 k-points) to 58 s (100 atoms, 2×2×2 k-mesh) on 16 vCPUs, summing to 43 min.", "r²SCAN single point, 34 runs: from 28 s to 33 s (both of those: 60 atoms, 4 k-points) on 4 vCPUs (Intel Xeon), summing to 17 min.", "r²SCAN DFPT permittivity and Born charges with their ground state (20 atoms, 40 k-points, further k-points of its own for the field's response): 20 s on 16 vCPUs (Intel Xeon).", "phono3py and FourPhonon, phonon Boltzmann transport with three-phonon scattering and randomly sampled four-phonon processes, after a fit of force constants to given forces (20 atoms, 343 three-phonon q-points): 14 min on 16 vCPUs (AMD EPYC).", "Together these used 16 vCPU-hours."]}}